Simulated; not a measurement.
{"formula": "CuGa2Se4", "space_group": "I-42m", "property": "plasma frequency and Fermi velocity", "method": {"name": "r²SCAN", "program": "The DFT code and BoltzTraP2 26.3.1", "known_error": "In our tests on 28 metals, its plasma frequencies missed the measured ones by 13% in the median and were mostly too high, most of all in the magnets Fe and FeSn, at 1.7 and 2.6 times the measured."}, "notes": ["BoltzTraP2 interpolated the bands from 153 irreducible k-points. The sums over the Fermi surface are at 300 K, without spin–orbit coupling. The plasma frequency is Drude's, unscreened. All electrons are taken to have one mean free path λ, which isn't calculated. Correlations that make electrons heavier are left out."], "structure": {"cell": {"a": 5.315, "c": 11.577}, "sites": [["Cu", "2a", 0, 0, 0], ["Ga", "4d", 0, 0.5, 0.25], ["Se", "8i", 0.2376, 0.2376, 0.3808]], "relaxed_in": "r²SCAN", "starting_structure": "a calculated one from the Open Quantum Materials Database"}, "values": {"plasma_frequency_eV": 2.64, "rms_fermi_velocity_1e5_m_per_s": 3.33, "resistivity_times_mean_free_path_1e-16_ohm_m2": 24.3, "lowest_plasma_frequency_eV": 1.82, "highest_plasma_frequency_eV": 2.97, "resistivity_times_mean_free_path_along_best_axis_1e-16_ohm_m2": 20.0, "resistivity_times_mean_free_path_along_worst_axis_1e-16_ohm_m2": 42.3}, "ground_state": {"method": "r²SCAN", "program": "dft", "energy_above_hull_meV_per_atom": 35, "magnetic_order": "none"}, "notes_on_the_results": {"notes": ["The plasma frequency is 2.97 eV in the ab plane and 1.82 along c, with a root mean square of 2.64. On their own k-mesh, these sums have 0.56 states per eV and atom at the Fermi level.", "The resistivity times λ is 20.0 × 10⁻¹⁶ Ω m² in the ab plane and 42.3 along c, with a harmonic mean of 24.3."]}, "run_times": {"this_property": ["r²SCAN single point with band energies, 2 runs (7 atoms, 288 k-points): 19 s (bands at 50 k-points) and 29 s (bands at 153 k-points) on 4 vCPUs (AMD EPYC).", "r²SCAN single point with band energies (7 atoms, 288 k-points, bands at 320 k-points): 23 s on 16 vCPUs (AMD EPYC).", "BoltzTraP2, band interpolation and Boltzmann transport, 2 runs (7 atoms, 3 bands): 3 s (50 irreducible k-points) and 3 s (153 irreducible k-points) on 4 vCPUs (AMD EPYC).", "Together these used 9.7 vCPU-minutes."]}}